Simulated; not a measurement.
{"formula": "CoRuSb6", "space_group": "C2/m", "property": "plasma frequency and Fermi velocity", "method": {"name": "r²SCAN", "program": "The DFT code and BoltzTraP2 26.3.1", "known_error": "In our tests on 28 metals, its plasma frequencies missed the measured ones by 13% in the median and were mostly too high, most of all in the magnets Fe and FeSn, at 1.7 and 2.6 times the measured."}, "notes": ["BoltzTraP2 interpolated the bands from 2858 irreducible k-points. The sums over the Fermi surface are at 300 K, without spin–orbit coupling. The plasma frequency is Drude's, unscreened. All electrons are taken to have one mean free path λ, which isn't calculated. Correlations that make electrons heavier are left out.", "The remaining notes are on the crystal's structure and ground state.", "r²SCAN puts the magnetic metals Cr, Fe and Co too low in energy beside many of their compounds, so one that has been made can seem unstable, most of all where that element is among its competing phases."], "structure": {"cell": {"a": 12.966, "b": 9.181, "c": 9.189, "beta": 134.76}, "sites": [["Co", "4e", 0.25, 0.25, 0], ["Ru", "4f", 0.25, 0.25, 0.5], ["Sb", "4i", 0.1584, 0, 0.3136], ["Sb", "4i", 0.1686, 0, 0.0084], ["Sb", "8j", 0.0054, 0.3426, 0.843], ["Sb", "8j", 0.1571, 0.1635, 0.6625]], "relaxed_in": "r²SCAN", "starting_structure": "a calculated one from the Alexandria database"}, "values": {"plasma_frequency_eV": 1.89, "rms_fermi_velocity_1e5_m_per_s": 2.31, "resistivity_times_mean_free_path_1e-16_ohm_m2": 36.8, "lowest_plasma_frequency_eV": 1.72, "highest_plasma_frequency_eV": 2.08, "resistivity_times_mean_free_path_along_best_axis_1e-16_ohm_m2": 32.3, "resistivity_times_mean_free_path_along_worst_axis_1e-16_ohm_m2": 42.4}, "ground_state": {"method": "r²SCAN", "program": "dft", "energy_above_hull_meV_per_atom": 39, "magnetic_order": "none"}, "notes_on_the_results": {"notes": ["The plasma frequency is 2.08 eV along b, 1.85 at 3° from c and 1.72 at 3° from the normal to the bc plane, with a root mean square of 1.89. On their own k-mesh, these sums have 0.62 states per eV and atom at the Fermi level.", "The resistivity times λ is 32.3 × 10⁻¹⁶ Ω m² along b, 37.2 along c and 42.4 normal to the bc plane, with a harmonic mean of 36.8."]}, "run_times": {"this_property": ["r²SCAN single point with band energies, 11 runs (16 atoms, 108 k-points): from 28 s (bands at 57 k-points) to 3.0 min (bands at 1,062 k-points) on 16 vCPUs, summing to 18 min.", "BoltzTraP2, band interpolation and Boltzmann transport, 5 runs (16 atoms, 6 bands): from 4 s (57 irreducible k-points) to 62 s (2,858 irreducible k-points) on 4 vCPUs (AMD EPYC), summing to 82 s.", "Together these used 4.9 vCPU-hours."]}}